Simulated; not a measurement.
{"formula": "C", "space_group": "Fd-3m", "property": "the electronic permittivity and Born charges in a chosen functional, on the same structure", "method": {"name": "the electrons' response, starting from the crystal as relaxed in r²SCAN", "program": "our DFT code", "settings": {"functional": "r2scan"}, "run_in": "r²SCAN", "as_run": ["Our DFT code calculated the response to a field by perturbation theory in r²SCAN, on the structure from r²SCAN."], "by_quantity": ["birefringence: r²SCAN, on the structure from r²SCAN, of the electrons alone, at long wavelengths; in size", "electronic permittivity: r²SCAN, on the structure from r²SCAN", "refractive index: r²SCAN, on the structure from r²SCAN, of the electrons alone, at long wavelengths"], "in_general": "Perturbation theory in the chosen functional, with no U, gives the electrons' response to a uniform field, with local fields and exchange and correlation. The structure and magnetic order stay the ground state's, so a difference between functionals is the electrons' alone. Against about 20 crystals' measurements, the mean permittivity in PBEsol was typically 10% high, in r²SCAN 4% high and in HSE06 2% off, more at narrow gaps. Our DFT code, or in a repeat VASP, gives the permittivity and the Born charges, and our own scripts impose the crystal's symmetry and the charges' sum rule, and take square roots for the indices."}, "notes": ["Our DFT code calculated the response to a field by perturbation theory in r²SCAN, on the structure from r²SCAN.", "The Born charges are zero by symmetry."], "values": {"electronic_permittivity_in_r²SCAN": 5.78, "refractive_index_in_r²SCAN": 2.404, "birefringence_in_r²SCAN": 0}, "structure": {"origin_choice": 2, "cell": {"a": 3.56}, "sites": [["C", "8a", 0.125, 0.125, 0.125]], "relaxed_in": "r²SCAN", "starting_structure": "a measured one from the Crystallography Open Database"}, "notes_on_the_results": {"notes": ["Electronic permittivity ε∞, with the ions held: 5.78. Well below the gap and above the vibrations, the mean gives a refractive index of 2.404."]}, "run_times": {"this_calculation": ["Our DFT code, r²SCAN single point (2 atoms, 9×9×9 k-mesh): 1 s on 4 vCPUs (Intel Xeon).", "Our DFT code, r²SCAN DFPT permittivity and Born charges with their ground state (2 atoms, 9×9×9 k-mesh, 10×10×10 k-mesh for the field's response in a reduced basis): 5 s on 4 vCPUs (Intel Xeon).", "Together these used 24 vCPU-seconds."]}}